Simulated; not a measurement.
{"title": "Diffusion of Sn through Zr, by vacancies", "series": ["Guests in Zr, on the host's site", "Sn in elemental metals, on the host's site"], "method": "Plane-wave PAW DFT in our DFT code, in a neutral periodic cell of the ideal crystal, of fixed size, at 0 K, with no zero-point energy or spin–orbit coupling. The learned potential PET-MAD-S 1.6 proposed starting structures, and gives none of the values. r²SCAN relaxed them with quicker settings: a 2×2×2 k-mesh, a smearing of 0.2 eV, coarser grids, larger cores for a host's late metals, and plane waves that fade out around 390 eV. r²SCAN's energies are single points at those structures, on a 5×5×4 mesh (interpolated from a coarser one) with that cutoff at 390 eV and a search for lower electronic and magnetic states, and are extrapolated from a smearing of 0.1 eV to none. PBEsol, RPBE and optB86b-vdW gave single points on the coarse mesh, with spin only where r²SCAN has moments and with those structures stretched to each one's own lattice, and take r²SCAN's correction for the mesh.", "search": "The potential found 8 forms and tried 23 paths between them. r²SCAN then made 9 relaxations, screened the saddles that could matter by single points, and made 4 climbing-image elastic bands, from bent starts. No saddle's vibrations were calculated. The search allows one vacancy, within 5.8 Å of the guest, and at most one host atom on a wrong site, so it leaves out clusters of vacancies. This is diffusion through the perfect lattice, while in a real film grain boundaries are often much faster.", "definitions": "The migration barrier is the highest saddle of the lowest path found on which the guest can travel without end, over the defect's lowest form. The pair has to travel as a whole, so the vacancy must also get round the guest, or leave it and come back. A binding energy is positive where the two attract. The activation energies are the highest saddle over the lone guest on its site, with and without the cost of making the vacancy, and hold at low temperature while few guests are paired. But where a vacancy costs less than the binding energy, most guests on these sites are paired in equilibrium, so the one with equilibrium vacancies counts from the pair, and equals the migration barrier. Clusters aren't allowed for. A guest that prefers another sort of site has to pay that difference too. A removed host atom joins the host. A relaxation volume is by how much the defect would swell the crystal at a fixed shape (which the bulk modulus also assumes), and directions are on the conventional cell's three axes.", "known_errors": "Against measurements, the main method's activation energies were 7% off on average (0.23 eV, and at worst 32% too low, for Pt in Pt) for self-diffusion in 9 metals, and 6% off on average (0.22 eV, and at worst 17% too high, for Al in Zr) for 14 solutes in Ni, W, Ti and Zr. Differences between guests in one host were off by 0.28 eV, which is 74% of their mean size, and 10 of the 11 over 0.3 eV had the right sign. That misses our mark for the differences. The barrier wasn't checked apart from the other terms. In tests, a final mesh 1.6 times as dense moved 9 barriers by 0.01 eV on average (0.4% of their size, and 0.03 eV at most), and 21 vacancies' formation energies by 0.03 eV on average (1.4% of their size, and 0.13 eV at most). Cells of twice the size moved 14 barriers by 0.09 eV on average (3.0% of their size, and 0.39 eV at most), and 12 vacancies' formation energies by 0.07 eV on average (2.3% of their size, and 0.29 eV at most). VASP in our DFT code's place moved 7 barriers by 0.01 eV on average (0.3% of their size, and 0.02 eV at most), and 4 vacancies' formation energies by 0.01 eV on average (0.3% of their size, and 0.02 eV at most). The search can miss a lower path or form. Of 53 routes that a test searched again, twice as hard and with other potentials, 4 ended with a saddle or a resting form over 0.1 eV lower, and 2 with one that much higher, by up to 23% of the barrier. Binding energies are less sure in proportion. The denser mesh moved 7 of them by 0.03 eV on average (9% of their size, and 0.06 eV at most), and the larger cells moved 10 by 0.04 eV (10%, and 0.14 eV at most).", "host": {"name": "Zr", "structure": "hexagonal close-packed", "space_group": "P6_3/mmc (194)", "r²SCAN lattice constants, Å": [3.245, 3.245, 5.155], "r²SCAN bulk modulus, GPa": 95, "supercell": "96 sites, at least 12.98 Å from their images"}, "values": {"migration barrier, eV": {"r²SCAN": 0.96, "PBEsol": 0.93, "RPBE": 0.83, "optB86b-vdW": 0.88}, "vacancy's formation energy, eV": {"r²SCAN": 2.29, "PBEsol": 2.18, "RPBE": 2.05, "optB86b-vdW": 2.17}, "activation energy with equilibrium vacancies, eV": {"r²SCAN": 3.13, "PBEsol": 3.03, "RPBE": 2.79, "optB86b-vdW": 2.96}, "binding energy of the lowest pair, eV": {"r²SCAN": 0.12, "PBEsol": 0.08, "RPBE": 0.1, "optB86b-vdW": 0.1}, "activation energy at a fixed concentration of vacancies, eV": {"r²SCAN": 0.84, "PBEsol": 0.85, "RPBE": 0.74, "optB86b-vdW": 0.79}, "r²SCAN binding energy of a pair 5.59 Å apart, partly with the quicker settings, eV": -0.08, "the path's highest hop that moves the guest": {"in which": "the guest moves 3.21 Å", "its top over the lowest pair, eV": {"r²SCAN": 0.96, "PBEsol": 0.93, "RPBE": 0.83, "optB86b-vdW": 0.88}}, "directions": "That barrier is for travel within the (0 0 1) plane or any equivalent. A vacancy that goes further than 5.8 Å from the guest wasn't tried, and might open more directions at that barrier.", "migration barrier in all three dimensions (an upper bound), eV": {"r²SCAN": 1.21, "PBEsol": 1.06, "RPBE": 1.0, "optB86b-vdW": 1.02}, "agreement": "r²SCAN, PBEsol, RPBE and optB86b-vdW put the migration barrier from 0.83 to 0.96 eV, a spread of 14% of r²SCAN's value."}, "rates": {"about": "Each is log₁₀ of a rate in s⁻¹, as ν exp(−E/kT) with that functional's energy. ν is 1.9 THz, the frequency in a sine-shaped well of the limiting hop's r²SCAN height, length and mass. That leaves out the entropy and the number of equivalent hops, which can add two or more decades, and an error of 0.1 eV is 0.75 decades at 400 °C.", "one pair's passages over the highest saddle": {"100 °C": {"r²SCAN": -0.7, "PBEsol": -0.3, "RPBE": 1.0, "optB86b-vdW": 0.3}, "400 °C": {"r²SCAN": 5.1, "PBEsol": 5.3, "RPBE": 6.0, "optB86b-vdW": 5.7}, "800 °C": {"r²SCAN": 7.7, "PBEsol": 7.9, "RPBE": 8.4, "optB86b-vdW": 8.1}}, "one guest atom's, with equilibrium vacancies": {"100 °C": {"r²SCAN": -30.0, "PBEsol": -28.6, "RPBE": -25.4, "optB86b-vdW": -27.6}, "400 °C": {"r²SCAN": -11.2, "PBEsol": -10.4, "RPBE": -8.6, "optB86b-vdW": -9.9}, "800 °C": {"r²SCAN": -2.4, "PBEsol": -1.9, "RPBE": -0.8, "optB86b-vdW": -1.6}}}, "the lowest form, in r²SCAN": {"form": "The guest is on a site of Zr, 0.02 Å from its centre. Empty site: Zr (3.2 Å from the guest).", "guest's nearest atoms' distances, Å": {"Zr": [3.11, 3.11, 3.13, 3.16, 3.16, 3.17, 3.17, 3.21, 3.21, 3.23, 3.24]}, "guest's moment, μB": 0.0, "relaxation volume, Å³": -13.8, "atoms around the guest (x y z from it, Å)": "Zr 0.11 1.79 2.55; Zr -1.49 -1.00 2.55; Zr 1.62 -0.93 -2.51; Zr 3.15 0.05 0.07; Zr 1.53 -2.76 0.08; Zr -1.60 -0.91 -2.58; Zr -0.01 1.84 -2.58; Zr -1.63 2.77 0.00; Zr -3.21 0.03 0.00; Zr -1.61 -2.81 -0.04; Zr 1.63 2.80 -0.04"}, "the highest saddle, in r²SCAN": {"on a hop in which": "the guest moves 3.21 Å", "guest's nearest atoms' distances, Å": {"Zr": [2.9, 3.01, 3.02, 3.05, 3.35, 3.35, 3.36, 3.36]}, "guest's moment, μB": 0.0, "relaxation volume, Å³": -10.1, "atoms around the guest (x y z from it, Å)": "Zr 0.01 2.90 0.00; Zr 0.01 -1.38 2.68; Zr 0.01 -1.38 -2.68; Zr 0.00 -3.05 0.00; Zr -1.59 1.59 2.48; Zr -1.59 1.58 -2.49; Zr 1.61 1.58 2.49; Zr 1.61 1.58 -2.49"}, "path": {"about": "Energies here are r²SCAN's with the quicker settings, over form A, which is the lowest with the final ones. These hops can be repeated without end, and each round advances the guest by 2.81 Å along [2 1 0] on average.", "forms": {"A": {"energy, eV": 0.0, "form": "The guest is on a site of Zr, 0.02 Å from its centre. Empty site: Zr (3.2 Å from the guest)."}, "B": {"energy, eV": 0.08, "form": "The guest is on a site of Zr, 0.03 Å from its centre. Empty site: Zr (3.2 Å from the guest)."}}, "hops": [{"from": "A", "to": "B", "in which": "an atom of Zr moves 3.04 Å", "top, eV": 0.75}, {"from": "B", "to": "B", "in which": "the guest moves 3.21 Å", "top, eV": 0.96}, {"from": "B", "to": "A", "in which": "an atom of Zr moves 3.04 Å", "top, eV": 0.75}, {"from": "A", "to": "A", "in which": "an atom of Zr moves 2.97 Å", "top, eV": 0.45}]}, "run_times": ["r²SCAN relaxation of the perfect supercell, in our DFT code (96 atoms): 91 s on 16 vCPUs (AMD EPYC).", "r²SCAN single points at the full cutoff, on the fine mesh with a search for lower electronic states, and on the coarse mesh, in our DFT code, 2 runs (95 to 96 atoms): 557 to 639 s each on 16 vCPUs (AMD EPYC).", "single points in PBEsol, RPBE, optB86b-vdW, in our DFT code, 2 runs (95 to 96 atoms): 147 to 154 s each on 8 vCPUs (AMD EPYC).", "relaxations of a reference crystal or molecule in each functional, in our DFT code, 4 runs (2 to 4 atoms): 6 to 49 s each on 8 vCPUs (AMD EPYC).", "a search for forms and paths with the learned potential PET-MAD-S 1.6, which only proposes structures (95 atoms): 274 s on 8 vCPUs (AMD EPYC).", "a stretch of the search for the lowest path, which is many r²SCAN relaxations and elastic bands, in our DFT code (95 atoms): 145 s on one H100.", "r²SCAN single points at the full cutoff, on the fine mesh with a search for lower electronic states, and on the coarse mesh, in our DFT code, 6 runs (95 to 96 atoms): 33 to 52 s each on one H100.", "single points in PBEsol, RPBE, optB86b-vdW, in our DFT code, 2 runs (95 to 96 atoms): 13 to 49 s each on one H100.", "a search for single sites' forms with the learned potential PET-MAD-S 1.6, which only proposes structures, 2 runs (95 to 96 atoms): 48 to 129 s each on 4 vCPUs (AMD EPYC).", "r²SCAN relaxations of one site, in our DFT code, 2 runs (95 to 96 atoms): 86 to 130 s each on 8 vCPUs (AMD EPYC)."]}